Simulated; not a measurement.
{"formula": "ScHf3Zr4N8", "space_group": "R-3m", "property": "plasma frequency and Fermi velocity", "method": {"name": "r²SCAN", "program": "The DFT code and BoltzTraP2 26.3.1", "known_error": "In our tests on 28 metals, its plasma frequencies missed the measured ones by 13% in the median and were mostly too high, most of all in the magnets Fe and FeSn, at 1.7 and 2.6 times the measured."}, "notes": ["BoltzTraP2 interpolated the bands from 2255 irreducible k-points. The sums over the Fermi surface are at 300 K, without spin–orbit coupling. The plasma frequency is Drude's, unscreened. All electrons are taken to have one mean free path λ, which isn't calculated. Correlations that make electrons heavier are left out."], "values": {"plasma_frequency_eV": 6.72, "rms_fermi_velocity_1e5_m_per_s": 8.32, "resistivity_times_mean_free_path_1e-16_ohm_m2": 9.68, "lowest_plasma_frequency_eV": 6.15, "highest_plasma_frequency_eV": 6.99, "resistivity_times_mean_free_path_along_best_axis_1e-16_ohm_m2": 9.06, "resistivity_times_mean_free_path_along_worst_axis_1e-16_ohm_m2": 11.2}, "structure": {"cell": {"a": 6.426, "c": 15.826}, "sites": [["Sc", "3a", 0, 0, 0], ["Hf", "9e", 0.5, 0, 0], ["Zr", "3b", 0, 0, 0.5], ["Zr", "9d", 0.5, 0, 0.5], ["N", "6c", 0, 0, 0.2536], ["N", "18h", 0.166, 0.834, 0.5865]], "relaxed_in": "r²SCAN", "starting_structure": "a calculated one from the Alexandria database"}, "ground_state": {"method": "r²SCAN", "program": "dft", "energy_above_hull_meV_per_atom": 31, "magnetic_order": "none"}, "notes_on_the_results": {"notes": ["The plasma frequency is 6.99 eV in the ab plane and 6.15 along c, with a root mean square of 6.72. On their own k-mesh, these sums have 0.29 states per eV and atom at the Fermi level.", "The resistivity times λ is 9.06 × 10⁻¹⁶ Ω m² in the ab plane and 11.2 along c, with a harmonic mean of 9.68."]}, "run_times": {"this_property": ["r²SCAN single point with band energies, 10 runs (16 atoms, 6×6×6 k-mesh): from 5 s (bands at 49 k-points) to 52 s (bands at 781 k-points) on 16 vCPUs, summing to 3.9 min.", "BoltzTraP2, band interpolation and Boltzmann transport, 5 runs (16 atoms, 6 bands): from 8 s (49 irreducible k-points) to 37 s (2,255 irreducible k-points) on 4 vCPUs, summing to 81 s.", "Together these used 68 vCPU-minutes."]}}